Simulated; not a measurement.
{"formula": "ScCu2Ga", "space_group": "Fm-3m", "property": "plasma frequency and Fermi velocity", "method": {"name": "r²SCAN", "program": "The DFT code and BoltzTraP2 26.3.1", "known_error": "In our tests on 28 metals, its plasma frequencies missed the measured ones by 13% in the median and were mostly too high, most of all in the magnets Fe and FeSn, at 1.7 and 2.6 times the measured."}, "notes": ["BoltzTraP2 interpolated the bands from 286 irreducible k-points. The sums over the Fermi surface are at 300 K, without spin–orbit coupling. The plasma frequency is Drude's, unscreened. All electrons are taken to have one mean free path λ, which isn't calculated. Correlations that make electrons heavier are left out."], "values": {"plasma_frequency_eV": 5.12, "rms_fermi_velocity_1e5_m_per_s": 6.65, "resistivity_times_mean_free_path_1e-16_ohm_m2": 13.0}, "structure": {"cell": {"a": 6.132}, "sites": [["Sc", "4a", 0, 0, 0], ["Cu", "8c", 0.25, 0.25, 0.25], ["Ga", "4b", 0.5, 0.5, 0.5]], "relaxed_in": "r²SCAN", "starting_structure": "a measured one from the Crystallography Open Database"}, "ground_state": {"method": "r²SCAN", "program": "dft", "energy_above_hull_meV_per_atom": 21, "magnetic_order": "none"}, "run_times": {"this_property": ["r²SCAN single point with band energies, 5 runs (4 atoms, 9×9×9 k-mesh): from 3 s (bands at 56 k-points) to 9 s (bands at 320 k-points) on 4 vCPUs (AMD EPYC), summing to 31 s.", "BoltzTraP2, band interpolation and Boltzmann transport, 3 runs (4 atoms, 4 bands): from 9 s (56 irreducible k-points) to 14 s (286 irreducible k-points) on 4 vCPUs (AMD EPYC), summing to 32 s.", "Together these used 4.2 vCPU-minutes."]}}